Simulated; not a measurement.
{"formula": "VRh2Cu", "space_group": "P4/mmm", "property": "orbital make-up of the electronic states", "method": {"name": "r²SCAN, with Löwdin's projections of the states", "program": "our DFT code", "known_error": "In our tests on 61 crystals, our DFT code and VASP agreed within 0.05 eV on a centre and 1 point on a share nine times in ten, but another choice of orbitals often changes a share by 10 to 60% of itself, and typically moves a centre by 0.1 eV, or by 0.3 for an early metal's d and 0.7 for a metal's p."}, "notes": ["Our DFT code projects the states on free atoms' orbitals, made orthogonal by Löwdin's method, and our own script averages over energy, so counts and shares are approximate.", "A shell's centre is the mean energy of the middle 80% of its filled states, over all its element's atoms, and its marks are the means around their 10% and 90% points. Its count includes its share of the bonds, so a formally empty shell has one too.", "Energies are from the Fermi level, and states are counted down to −12 eV, or −17 for V 3d. A shell may have gaps between its marks, so its centre is a mean and needn't be a level. Weight in a distant band can pull a mark far out, and the centre too.", "Densities of states are of both spins, and are converged to about 5%, except beside narrow peaks and in dips. Those at the Fermi level are averaged over about 0.1 eV, so beside a steep edge they take in its tail.", "The rest of the states lies in shells that aren't named, such as most elements' outer s, or in no orbital, as between the atoms. Most metals' empty p shells aren't projected on, so their neighbours' counts and shares take in part of that weight."], "caution": "The crystal's structure or ground state is in some doubt; see the notes after the results.", "values": {"filled_shells": {"V 3d": {"electrons_per_atom": 3.8, "centre_eV": -2.66, "lower_mark_eV": -5.0, "upper_mark_eV": -0.6}, "Rh 4d": {"electrons_per_atom": 8.3, "centre_eV": -3.03, "lower_mark_eV": -5.1, "upper_mark_eV": -0.8}, "Cu 3d": {"electrons_per_atom": 9.7, "centre_eV": -3.02, "lower_mark_eV": -4.6, "upper_mark_eV": -1.4}}, "states_at_the_fermi_level_per_eV_per_atom": 0.5, "mean_states_per_eV_per_atom_in_ranges_from_the_fermi_level": {"−1.5 to 0 eV": 0.98, "−0.3 to 0 eV": 0.71, "0 to 0.3 eV": 0.53, "0 to 1.5 eV": 1.24}, "shares_at_the_fermi_level_percent": {"V 3d": 50, "Rh 4d": 36, "Cu 3d": 6, "the rest": 8}, "states_at_the_fermi_level_per_eV_per_atom_of_its_element": {"V 3d": 1.02, "Rh 4d": 0.36, "Cu 3d": 0.12}}, "structure": {"cell": {"a": 3.888, "c": 3.43}, "sites": [["V", "1a", 0, 0, 0], ["Rh", "2e", 0, 0.5, 0.5], ["Cu", "1c", 0.5, 0.5, 0]], "relaxed_in": "r²SCAN", "starting_structure": "a calculated one from the Alexandria database"}, "ground_state": {"method": "r²SCAN", "program": "our DFT code", "energy_above_hull_meV_per_atom": 51, "magnetic_order": "ferromagnetic", "kind_of_order_is_decided_in_this_method": false}, "notes_on_the_results": {"notes": ["Within 1.5 eV of the Fermi level the density of states, per eV and atom and averaged over about 0.1 eV, is highest (2.21) at +0.85 eV. It stays above half of that from +0.53 to +1.43 eV. Within 1.5 eV of the Fermi level it is lowest (0.50) at +0.05 eV.", "The remaining notes are on the crystal's structure and ground state.", "The crystal lies 51 meV per atom above another structure of this formula, one from Alexandria in space group Pmmn.", "The magnetic order is undecided, since the lowest states are too close to rank with confidence. DFT often gives a metal weak moments that the real one lacks, so this one's may not be real."]}, "run_times": {"this_property": ["Our DFT code, r²SCAN single point with density of states (4 atoms, 810 k-points, 5,491-point k-mesh for the density of states, spin-polarised): 75 s on 4 vCPUs (Intel Xeon)."]}}